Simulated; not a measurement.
{"formula": "Y2Ru2B2C", "space_group": "C2/m", "property": "orbital make-up of the electronic states", "method": {"name": "r²SCAN, with Löwdin's projections of the states", "program": "our DFT code", "known_error": "In our tests on 61 crystals, our DFT code and VASP agreed within 0.05 eV on a centre and 1 point on a share nine times in ten, but another choice of orbitals often changes a share by 10 to 60% of itself, and typically moves a centre by 0.1 eV, or by 0.3 for an early metal's d and 0.7 for a metal's p."}, "notes": ["Our DFT code projects the states on free atoms' orbitals, made orthogonal by Löwdin's method, and our own script averages over energy, so counts and shares are approximate.", "A shell's centre is the mean energy of the middle 80% of its filled states, over all its element's atoms, and its marks are the means around their 10% and 90% points. Its count includes its share of the bonds, so a formally empty shell has one too.", "Energies are from the Fermi level, and states are counted down to −12 eV, or −17 for Y 4d, B 2p and C 2p. A shell may have gaps between its marks, so its centre is a mean and needn't be a level. Weight in a distant band can pull a mark far out, and the centre too.", "Densities of states are of both spins, and are converged to about 5%, except beside narrow peaks and in dips. Those at the Fermi level are averaged over about 0.1 eV, so beside a steep edge they take in its tail.", "The rest of the states lies in shells that aren't named, such as most elements' outer s, or in no orbital, as between the atoms. Most metals' empty p shells aren't projected on, so their neighbours' counts and shares take in part of that weight.", "The d shell of Y is wide enough to take in part of the neighbours' states, so its weight in the filled states and at the Fermi level can be too high."], "values": {"filled_shells": {"Y 4d": {"electrons_per_atom": 1.9, "centre_eV": -2.77, "lower_mark_eV": null, "upper_mark_eV": -0.4}, "Ru 4d": {"electrons_per_atom": 7.1, "centre_eV": -3.49, "lower_mark_eV": -6.4, "upper_mark_eV": -1.0}, "B 2p": {"electrons_per_atom": 2.4, "centre_eV": -3.06, "lower_mark_eV": -5.1, "upper_mark_eV": -1.0}, "C 2p": {"electrons_per_atom": 3.1, "centre_eV": -4.34, "lower_mark_eV": -5.6, "upper_mark_eV": -1.6}}, "states_at_the_fermi_level_per_eV_per_atom": 0.35, "mean_states_per_eV_per_atom_in_ranges_from_the_fermi_level": {"−1.5 to 0 eV": 0.48, "−0.3 to 0 eV": 0.41, "0 to 0.3 eV": 0.36, "0 to 1.5 eV": 0.39}, "shares_at_the_fermi_level_percent": {"Y 4d": 38, "Ru 4d": 35, "B 2p": 13, "C 2p": 6, "the rest": 8}, "states_at_the_fermi_level_per_eV_per_atom_of_its_element": {"Y 4d": 0.47, "Ru 4d": 0.44, "B 2p": 0.16, "C 2p": 0.14}}, "structure": {"cell": {"a": 10.767, "b": 3.67, "c": 6.585, "beta": 126.69}, "sites": [["Y", "4i", 0.4365, 0, 0.6823], ["Ru", "4i", 0.2055, 0, 0.1032], ["B", "4i", 0.185, 0, 0.7486], ["C", "2a", 0, 0, 0]], "relaxed_in": "r²SCAN", "starting_structure": "a calculated one from the Alexandria database"}, "ground_state": {"method": "r²SCAN", "program": "our DFT code", "energy_above_hull_meV_per_atom": 11, "magnetic_order": "none"}, "notes_on_the_results": {"notes": ["Part of Y 4d lies far down, among the s bands, which pull its lower mark down to −7.8 eV, so that isn't given as a value.", "Within 1.5 eV of the Fermi level the density of states, per eV and atom and averaged over about 0.1 eV, is highest (0.73) at the lower end of that range. Within 1.5 eV of the Fermi level it is lowest (0.24) at +0.80 eV."]}, "run_times": {"this_property": ["Our DFT code, r²SCAN single point with density of states (7 atoms, 11×11×11 k-mesh, 20×20×20 k-mesh for the density of states): 51 s on 16 vCPUs (AMD EPYC)."]}}